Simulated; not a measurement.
{"formula": "Sr6Rh5O15", "space_group": "R32", "property": "electric field gradients and quadrupole couplings", "method": {"name": "r²SCAN", "program": "dft", "known_error": "In our tests on 74 crystals, none a known magnet or with a U, 83 quadrupole couplings lay typically 10% from the measured ones, but small ones can be far off, and in four salts with nearly degenerate d orbitals Fe's Mössbauer splittings were mostly 1.6 to 3 times too large."}, "notes": ["The gradients are for atoms at rest. Vzz is the tensor's principal value of largest size. A coupling is the size of eQVzz/h, for the isotope's tabulated quadrupole moment Q (Stone, IAEA, INDC(NDS)-0833, 2021). A site's number counts its element's sites in the structure's order.", "The remaining notes are on the crystal's structure and ground state.", "r²SCAN can choose the wrong magnetic order, or give one to a crystal that really has none."], "caution": "Some of these results are doubtful; see the notes after them.", "structure": {"cell": {"a": 9.666, "c": 13.062}, "sites": [["Sr", "9d", 0.6443, 0, 0], ["Sr", "9e", 0.3187, 0, 0.5], ["Rh", "3a", 0, 0, 0], ["Rh", "6c", 0, 0, 0.2083], ["Rh", "6c", 0, 0, 0.4029], ["O", "9e", 0.8361, 0, 0.5], ["O", "18f", 0.0177, 0.1744, 0.6917], ["O", "18f", 0.043, 0.872, 0.1073]], "relaxed_in": "r²SCAN", "starting_structure": "a calculated one from the Materials Project"}, "values": {"sites": {"Sr1": {"Vzz_1e21_V_per_m2": 5.84, "asymmetry": 0.16, "isotope": "87Sr", "quadrupole_coupling_size_MHz": 43.1, "highest_NQR_line_MHz": 7.16}, "Sr2": {"Vzz_1e21_V_per_m2": -7.41, "asymmetry": 0.29, "isotope": "87Sr", "quadrupole_coupling_size_MHz": 54.6, "highest_NQR_line_MHz": 9.04}, "Rh1": {"Vzz_1e21_V_per_m2": 6.87, "asymmetry": 0.95}, "Rh2": {"Vzz_1e21_V_per_m2": 12.9, "asymmetry": 0.08}, "Rh3": {"Vzz_1e21_V_per_m2": 15.5, "asymmetry": 0.01}, "O1": {"Vzz_1e21_V_per_m2": -10.9, "asymmetry": 0.0, "Vzz_axis": "at 87° to its shortest bond (to Rh)", "isotope": "17O", "quadrupole_coupling_size_MHz": 6.77, "highest_NQR_line_MHz": 2.03}, "O2": {"Vzz_1e21_V_per_m2": -10.3, "asymmetry": 0.12, "Vzz_axis": "at 87° to its shortest bond (to Rh)", "isotope": "17O", "quadrupole_coupling_size_MHz": 6.38, "highest_NQR_line_MHz": 1.91}, "O3": {"Vzz_1e21_V_per_m2": -10.6, "asymmetry": 0.2, "isotope": "17O", "quadrupole_coupling_size_MHz": 6.57, "highest_NQR_line_MHz": 1.95}}}, "ground_state": {"method": "r²SCAN", "program": "dft", "energy_above_hull_meV_per_atom": 0, "magnetic_order": "antiferromagnetic"}, "notes_on_the_results": {"notes": ["By Löwdin's projections, O1's p orbital along the axis of Vzz holds 1.81 electrons, and the two across it 1.55 each on average; O2's p orbital along the axis of Vzz holds 1.81 electrons, and the two across it 1.56 each on average; O3's p orbital along the axis of Vzz holds 1.81 electrons, and the two across it 1.55 each on average. These counts move charge from anions to cations, so they compare only between sites with like neighbours, and to about 0.03 electron. In our tests such counts followed large changes of a gradient, but not always those of about 10%.", "The gradients are those of the magnetic state, whose order, uneven filling of the orbitals or slight distortion can give a site a gradient or an asymmetry that the structure's symmetry forbids. Where it makes a site's atoms differ, the largest is given. Vzz runs from −10.6 to −7.3 at O3. An NQR line leaves out the hyperfine field of that order, which would split it.", "Where the asymmetry is near 1, Vzz's sign and axis say little.", "The remaining notes are on the crystal's structure and ground state.", "In its magnetic order, a distortion shifts atoms by up to 0.04 Å, which is averaged out in the structure that is given.", "Without a U, the gap in r²SCAN of a compound with moments on an open d shell can be several times too narrow.", "The ground state leaves out spin–orbit coupling, which is strong on Rh, and can change or remove the moments, and with them the order and any gap."]}, "run_times": {"this_property": ["r²SCAN single point with electric field gradients (52 atoms, 64 k-points, spin-polarised): 2.3 min on 16 vCPUs (AMD EPYC).", "r²SCAN single point (52 atoms, 64 k-points, spin-polarised): 2.6 min on 16 vCPUs (AMD EPYC).", "Together these used 79 vCPU-minutes."]}}